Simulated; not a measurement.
{"formula": "KScBr4", "space_group": "C2/c", "property": "orbital make-up of the electronic states", "method": {"name": "r²SCAN+rVV10, with Löwdin's projections of the states", "program": "our DFT code", "known_error": "In our tests on 61 crystals, our DFT code and VASP agreed within 0.05 eV on a centre and 1 point on a share nine times in ten, but another choice of orbitals often changes a share by 10 to 60% of itself, and typically moves a centre by 0.1 eV, or by 0.3 for an early metal's d and 0.7 for a metal's p."}, "notes": ["Our DFT code projects the states on free atoms' orbitals, made orthogonal by Löwdin's method, and our own script averages over energy, so counts and shares are approximate.", "A shell's centre is the mean energy of the middle 80% of its filled states, over all its element's atoms, and its marks are the means around their 10% and 90% points. Its count includes its share of the bonds, so a formally empty shell has one too.", "Energies are from the valence-band top, and states are counted down to −17 eV. A shell may have gaps between its marks, so its centre is a mean and needn't be a level. Weight in a distant band can pull a mark far out, and the centre too.", "The shares of the highest filled and the lowest empty state are means over any states that are degenerate with them. Those within 0.3 eV can differ, since a flatter band nearby can outweigh that state.", "The rest of the states lies in shells that aren't named, such as most elements' outer s, or in no orbital, as between the atoms. Most metals' empty p shells aren't projected on, so their neighbours' counts and shares take in part of that weight.", "The d shell of Sc is wide enough to take in part of the neighbours' states, so its weight in the filled states can be too high.", "These states are calculated without spin–orbit coupling, which would split Br 4p.", "The remaining notes are on the crystal's structure and ground state.", "The gap of a halide in r²SCAN+rVV10 is typically 25 to 35% too narrow, by our tests."], "caution": "The crystal's structure or ground state is in some doubt; see the notes after the results.", "values": {"filled_shells": {"K 3p": {"electrons_per_atom": 6.0, "centre_eV": -12.16, "lower_mark_eV": -12.3, "upper_mark_eV": -12.1}, "Sc 3d": {"electrons_per_atom": 1.5, "centre_eV": null, "lower_mark_eV": null, "upper_mark_eV": -0.9}, "Br 4p": {"electrons_per_atom": 5.5, "centre_eV": -1.58, "lower_mark_eV": -2.9, "upper_mark_eV": -0.4}}, "shares_within_0.3_eV_of_the_valence_band_top_percent": {"Br 4p": 98, "Sc 3d": 1, "the rest": 1}, "shares_within_0.3_eV_of_the_conduction_band_bottom_percent": {"Sc 3d": 87, "Br 4p": 9, "the rest": 4}, "shares_of_the_highest_filled_state_percent": {"Br 4p": 98, "Sc 3d": 1, "the rest": 1}, "shares_of_the_lowest_empty_state_percent": {"Sc 3d": 87, "Br 4p": 6, "the rest": 7}}, "structure": {"cell": {"a": 9.46, "b": 14.758, "c": 6.683, "beta": 123.28}, "sites": [["K", "4e", 0, 0.137, 0.25], ["Sc", "4e", 0, 0.5821, 0.25], ["Br", "8f", 0.1583, 0.2962, 0.6817], ["Br", "8f", 0.2054, 0.4536, 0.2177]], "relaxed_in": "r²SCAN+rVV10", "starting_structure": "a calculated one from the Alexandria database"}, "ground_state": {"method": "r²SCAN+rVV10", "program": "our DFT code", "energy_above_hull_meV_per_atom": 43, "magnetic_order": "none"}, "notes_on_the_results": {"notes": ["Part of Sc 3d lies far down, among the s bands, which pull its lower mark down to −8.8 eV, and can pull its centre too, which comes out at −2.16 eV, so neither is given as a value.", "The highest energy at which K 3p holds most of the states is −12.03 eV, and the next band begins 8.50 eV above that.", "The remaining notes are on the crystal's structure and ground state.", "The crystal's relaxation moved far from the starting structure."]}, "run_times": {"this_property": ["Our DFT code, r²SCAN+rVV10 single point with density of states (12 atoms, 5×5×5 k-mesh, 10×10×10 k-mesh for the density of states): 25 s on 16 vCPUs (AMD EPYC)."]}}